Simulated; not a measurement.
{"formula": "Ni9InGa2", "space_group": "P4/mmm", "property": "relaxed structure and formation energy", "method": {"name": "r²SCAN", "program": "dft", "known_error": "On magnetic metals in our tests, it missed measured formation enthalpies by 0.08 eV per atom and volumes by 2% on average. Its competing phases and elements may have used any of our builds. Put on one zero, their energies agreed within 0.13 meV per atom in nine of ten, but about one magnetic run in fifty ended in another state."}, "notes": ["A learned potential took the relaxation's first steps, and DFT finished it. No distortion of lower symmetry was looked for, except any that an order of spins or orbitals brings, so the crystal may be unstable against one.", "The hull is built from a list of measured and predicted phases of these elements, in the same method. Most of those were relaxed by a learned potential and then loosely by DFT, which in a few left the potential's cell as it was.", "In our tests the cohesive energies of 22 transition metals missed by 0.4 eV per atom on average, and a compound carries its elements' errors in proportion.", "The states at the Fermi level are averaged over about 0.1 eV.", "A label such as Ni1 counts that element's sites, in the structure's order.", "Our list of phases has no other structure of this formula, so none was compared.", "r²SCAN can give a metal moments that are too large, or that the real one lacks, and can choose the wrong order."], "structure": {"cell": {"a": 3.603, "c": 10.728}, "sites": [["Ni", "1a", 0, 0, 0], ["Ni", "2e", 0, 0.5, 0.5], ["Ni", "2g", 0, 0, 0.3388], ["Ni", "4i", 0, 0.5, 0.1792], ["In", "1c", 0.5, 0.5, 0], ["Ga", "2h", 0.5, 0.5, 0.3386]], "relaxed_in": "r²SCAN", "before_relaxation": {"source": "a calculated one from the Alexandria database", "space_group": "P4/mmm", "cell": {"a": 3.644, "c": 10.869}, "sites": [["Ni", "1a", 0, 0, 0], ["Ni", "2e", 0, 0.5, 0.5], ["Ni", "2g", 0, 0, 0.339], ["Ni", "4i", 0, 0.5, 0.1791], ["In", "1c", 0.5, 0.5, 0], ["Ga", "2h", 0.5, 0.5, 0.3386]]}}, "values": {"formation_energy_eV_per_atom": -0.194, "energy_above_hull_meV_per_atom": 28, "cohesive_energy_eV_per_atom": 4.36, "band_gap_eV": 0.0, "states_at_fermi_level_per_eV_per_atom": 0.57, "unenhanced_sommerfeld_coefficient_mJ_per_K2_per_mol_of_atoms": 1.34, "density_g_per_cm3": 9.33, "volume_Å3_per_atom": 11.6, "magnetic_order": "ferromagnetic", "kind_of_order_is_decided_in_this_method": true, "net_moment_μB_per_formula_unit": 2.78, "dimensions_of_bonding": 3, "is_polar": false, "nearest_neighbours_Å": {"Ni–Ga": 2.48, "Ni–Ni": 2.49, "Ni–In": 2.55}, "neighbours": {"Ni1": "4 In at 2.55 Å and 8 Ni at 2.63 Å [cuboctahedron]", "Ni2": "8 Ni (4 at 2.50 and 4 at 2.55 Å) and 4 Ga at 2.50 Å [cuboctahedron]", "Ni3": "8 Ni (4 at 2.49 and 4 at 2.50 Å) and 4 Ga at 2.55 Å [cuboctahedron]", "Ni4": "2 Ga at 2.48 Å, 8 Ni (2 at 2.49, 4 at 2.55 and 2 at 2.63 Å) and 2 In at 2.63 Å [cuboctahedron]", "In": "12 Ni (4 at 2.55 and 8 at 2.63 Å) [cuboctahedron]", "Ga": "12 Ni (4 at 2.48, 4 at 2.50 and 4 at 2.55 Å) [cuboctahedron]"}, "shortest_distances_of_other_pairs_Å": {"Ga–Ga": 3.46, "In–In": 3.6, "In–Ga": 3.63}, "lowest_mixture_of_other_formulas": [{"formula": "Ni3Ga", "space_group": "Pm-3m", "share_of_atoms": 0.667, "formation_energy_eV_per_atom": -0.278, "structure_is_from": "the Materials Project"}, {"formula": "NiIn", "space_group": "P6/mmm", "share_of_atoms": 0.167, "formation_energy_eV_per_atom": -0.222, "structure_is_from": "the Materials Project"}, {"formula": "Ni", "share_of_atoms": 0.167}], "energy_above_that_mixture_meV_per_atom": 28}, "notes_on_the_results": {"notes": ["The formation energy is relative to ferromagnetic fcc Ni, tetragonal In and α-Ga.", "The relaxed crystal is itself among the listed phases, one from Alexandria."]}, "run_times": {"relaxation_and_ground_state": ["The learned potential PET-OMat, first guess at the structure, which DFT may not use (12 atoms): 10 s on 4 vCPUs (AMD EPYC).", "r²SCAN single point, 12 runs (12 atoms): from 11 s (324 k-points, light settings) to 28 s (324 k-points, spin-polarised, light settings) on 4 vCPUs (AMD EPYC), summing to 4.0 min.", "r²SCAN single point, 12 runs (spin-polarised): from 12 s (12 atoms, 588 k-points) to 58 s (24 atoms, 192 k-points, light settings) on 16 vCPUs (AMD EPYC), summing to 6.1 min.", "r²SCAN relaxation, 2 runs (12 atoms, spin-polarised): 16 s (256 k-points, 5 steps) and 40 s (588 k-points, 4 steps) on 16 vCPUs (AMD EPYC).", "r²SCAN single point with band energies (12 atoms, 588 k-points, bands at 170 k-points, spin-polarised): 27 s on 16 vCPUs (AMD EPYC).", "Together these used 2.3 vCPU-hours."]}}